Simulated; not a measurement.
{"formula": "ZnFeTi(PO4)3", "space_group": "R3c", "property": "phonon spectrum", "method": {"name": "harmonic phonons by finite displacements in r²SCAN+U", "program": "The DFT code for the forces and phonopy 4.13 for the interpolation, with our own scripts for the force constants and sums", "known_error": "In our tests of r²SCAN on magnetic insulators, mostly with a U, the highest optical frequency at Γ, without any longitudinal shift, was typically 1% from the measured one and at worst 35% (17 crystals), and the entropy, which lacks the spins' part, up to 22% too low (4)."}, "notes": ["The force constants are from frozen waves at 4 distinct wavevectors, on a superlattice that is at least 16 Å across.", "The LO–TO splitting is from Born charges and ε∞ found by perturbation theory with PBEsol+U, on the crystal as relaxed in PBEsol+U, with a U of 3.5 eV on Fe, so the longitudinal modes and the highest frequency are less sure than the rest.", "The optical frequencies at Γ are without the shift of the longitudinal modes.", "The sums over the modes are given whether or not the crystal survives to each temperature, and leave out anharmonicity, thermal expansion and the spins' part.", "An instability between the calculated wavevectors could be missed, as could a weak one to a uniform strain.", "The Debye temperature is that of a Debye spectrum with the same mean frequency, and can lie far from the usual one, which rests on the sound waves.", "The dispersion's lines are in the reciprocal axes of the conventional cell, and run from Γ up to the wave that doubles the primitive cell. A point with * is interpolated, which is least sure for the lowest branches, and can make a real mode imaginary. At ζ = 0 the longitudinal modes have their shift for that direction. Only the lowest and the highest modes are listed, and … stands for the rest.", "Wavevectors q are in the reciprocal axes of the conventional cell.", "The remaining notes are on the crystal's structure and ground state.", "In our tests on oxides, the gap in r²SCAN with a U missed measured ones by 0.5 eV on average, and was about as often too wide as too narrow.", "r²SCAN+U can choose the wrong magnetic order, or give one to a crystal that really has none."], "values": {"has_imaginary_modes": false, "highest_frequency_cm-1": 1259, "optical_frequencies_at_gamma_cm-1": [83, 83, 90, 90, 96, 96, 101, 101, 102, 127, 134, 145, 145, 166, 166, 174, 176, 188, 194, 202, 202, 205, 208, 208, 225, 225, 245, 245, 249, 249, 253, 258, 264, 268, 270, 270, 272, 281, 281, 310, 321, 321, 341, 341, 342, 342, 351, 365, 365, 374, 375, 375, 391, 436, 436, 437, 445, 445, 446, 460, 460, 464, 470, 528, 528, 533, 533, 541, 544, 548, 548, 555, 560, 560, 576, 634, 655, 655, 666, 666, 688, 915, 915, 923, 923, 969, 977, 977, 994, 994, 1001, 1001, 1010, 1010, 1017, 1047, 1084, 1094, 1117, 1117, 1128, 1128, 1147, 1197, 1235], "highest_longitudinal_frequency_at_gamma_cm-1": 1259, "frequencies_at_zone_boundary_cm-1": {"q = (1/2, 0, 1/2)": [58, 58, 79, 79, 85, 85, 94, 94, 101, 101, 114, 114, 127, 127, 157, 157, 165, 165, 175, 175, 185, 185, 187, 187, 206, 206, 217, 217, 229, 229, 233, 233, 248, 248, 253, 253, 275, 275, 280, 280, 297, 297, 330, 330, 335, 335, 343, 343, 350, 350, 359, 359, 368, 368, 407, 407, 437, 437, 442, 442, 447, 447, 461, 461, 470, 470, 528, 528, 536, 536, 545, 545, 551, 551, 563, 563, 570, 570, 648, 648, 662, 662, 675, 675, 917, 917, 938, 938, 966, 966, 992, 992, 1004, 1004, 1008, 1008, 1022, 1022, 1075, 1075, 1100, 1100, 1122, 1122, 1169, 1169, 1230, 1230], "q = (0, 0, 3/2)": [65, 65, 65, 65, 96, 96, 96, 96, 116, 116, 116, 116, 116, 116, 144, 144, 172, 172, 184, 184, 184, 184, 189, 189, 216, 216, 225, 225, 225, 225, 241, 241, 241, 241, 252, 252, 277, 277, 277, 277, 285, 285, 321, 321, 328, 328, 328, 328, 353, 353, 353, 353, 406, 406, 406, 406, 425, 425, 446, 446, 447, 447, 447, 447, 476, 476, 536, 536, 536, 536, 543, 543, 561, 561, 561, 561, 569, 569, 658, 658, 658, 658, 677, 677, 917, 917, 917, 917, 986, 986, 986, 986, 1006, 1006, 1006, 1006, 1009, 1009, 1055, 1055, 1122, 1122, 1122, 1122, 1140, 1140, 1250, 1250], "q = (0, 1/2, 1)": [70, 74, 78, 82, 84, 88, 91, 99, 102, 106, 108, 116, 126, 129, 129, 132, 148, 169, 171, 171, 174, 188, 200, 201, 204, 213, 219, 220, 226, 232, 234, 241, 244, 253, 265, 272, 273, 277, 278, 280, 303, 311, 319, 325, 331, 332, 338, 339, 343, 347, 356, 365, 368, 372, 390, 407, 425, 435, 437, 445, 445, 456, 458, 460, 465, 475, 518, 527, 532, 540, 541, 548, 550, 555, 556, 561, 571, 584, 647, 657, 658, 665, 671, 678, 914, 923, 928, 942, 959, 978, 992, 993, 998, 1003, 1008, 1014, 1015, 1021, 1062, 1072, 1097, 1112, 1123, 1125, 1145, 1170, 1232, 1245]}, "dispersion_cm-1": {"(ζ, 0, 0)": {"ζ = 0": [0, 0, 0, 83, 83, 90, 92, 96, 97, 101, 102, 104, 127, 134, 145, 145, 166, 169, "…", 1128, 1147, 1197, 1199, 1235], "ζ = 3/4*": [64, 73, 74, 77, 85, 89, 94, 94, 102, 107, 109, 121, 134, 135, 139, "…", 1124, 1141, 1162, 1237, 1248], "ζ = 3/2": [70, 74, 78, 82, 84, 88, 91, 99, 102, 106, 108, 116, 126, 129, 129, "…", 1125, 1145, 1170, 1232, 1245]}, "(ζ, ζ, 0)": {"ζ = 0": [0, 0, 0, 83, 83, 90, 92, 96, 97, 101, 102, 104, 127, 134, 145, 145, 166, 169, "…", 1128, 1147, 1197, 1199, 1235], "ζ = 1/3*": [60, 66, 67, 68, 83, 87, 92, 94, 96, 99, 108, 112, 129, 135, 142, "…", 1125, 1158, 1174, 1228, 1238], "ζ = 1/2": [70, 74, 78, 82, 84, 88, 91, 99, 102, 106, 108, 116, 126, 129, 129, "…", 1125, 1145, 1170, 1232, 1245]}, "(0, 0, ζ)": {"ζ = 0": [0, 0, 0, 83, 83, 90, 90, 96, 96, 101, 101, 102, 127, 134, 145, 145, 166, 166, 174, 178, 191, 194, 202, 202, "…", 1117, 1117, 1128, 1128, 1147, 1235, 1259], "ζ = 3/4*": [41, 41, 78, 78, 92, 93, 93, 96, 96, 99, 99, 104, 129, 133, 146, 146, 163, 163, 167, 181, 190, 194, "…", 1118, 1118, 1126, 1126, 1156, 1238, 1259], "ζ = 3/2": [65, 65, 65, 65, 96, 96, 96, 96, 116, 116, 116, 116, 116, 116, 144, 144, 172, 172, 184, 184, 184, 184, 189, 189, 216, 216, 225, 225, 225, 225, 241, 241, 241, 241, 252, 252, 277, 277, 277, 277, 285, 285, 321, 321, 328, 328, 328, 328, "…", 1009, 1009, 1055, 1055, 1122, 1122, 1122, 1122, 1140, 1140, 1250, 1250]}}, "density_of_states": {"bin_width_cm-1": 100, "percent_of_modes": [8, 14, 17, 12, 10, 11, 6, 0, 0, 8, 7, 5, 2]}, "mean_frequency_cm-1": 487, "mean_frequency_by_element_cm-1": {"Zn": 131, "Fe": 267, "Ti": 335, "P": 644, "O": 509}, "debye_temperature_of_the_mean_frequency_K": 935, "widest_gap_cm-1": 226, "branch_groups": [{"branches": 66, "range_cm-1": [0, 476], "kinetic_energy_percent": {"O": 66}}, {"branches": 12, "range_cm-1": [518, 584], "kinetic_energy_percent": {"O": 61, "P": 33}}, {"branches": 6, "range_cm-1": [634, 688], "kinetic_energy_percent": {"O": 63, "P": 29}}, {"branches": 4, "range_cm-1": [914, 946], "kinetic_energy_percent": {"O": 62, "P": 37}}, {"branches": 10, "range_cm-1": [956, 1047], "kinetic_energy_percent": {"O": 76, "P": 24}}, {"branches": 2, "range_cm-1": [1054, 1084], "kinetic_energy_percent": {"O": 76, "P": 24}}, {"branches": 8, "range_cm-1": [1092, 1259], "kinetic_energy_percent": {"O": 69, "P": 30}}], "zero_point_energy_meV_per_atom": 90.7, "vibrational_free_energy_meV_per_atom": {"50 K": 91, "100 K": 89, "200 K": 82, "298 K": 68, "600 K": -6, "1000 K": -155}, "vibrational_entropy_J_per_K_mol_atoms": {"50 K": 1.1, "100 K": 4.1, "200 K": 10.6, "298 K": 16.4, "600 K": 29.8, "1000 K": 41.4}, "isochoric_heat_capacity_J_per_K_mol_atoms": {"50 K": 2.5, "100 K": 6.5, "200 K": 12.6, "298 K": 16.3, "600 K": 21.6, "1000 K": 23.6}, "isochoric_specific_heat_at_298_K_J_per_g_K": 0.648, "mean_on_site_force_constant_N_per_m": {"Zn": 94, "Fe": 301, "Ti": 402, "P": 984, "O": 350}, "rms_displacement_along_one_axis_at_298_K_Å": {"Zn": 0.112, "Fe": 0.071, "Ti": 0.068, "P": 0.069, "O": 0.099}, "rms_displacement_along_one_axis_at_0_K_Å": {"Zn": 0.05, "Fe": 0.039, "Ti": 0.038, "P": 0.039, "O": 0.059}, "rms_displacement_by_axis_at_298_K_Å": {"Zn": {"c": 0.072, "perpendicular to c": 0.127}, "Fe": {"c": 0.067, "perpendicular to c": 0.074}, "Ti": {"c": 0.063, "perpendicular to c": 0.07}, "P": {"c": 0.077, "perpendicular to c": 0.064}, "O": {"c": 0.099, "perpendicular to c": 0.098}}}, "structure": {"cell": {"a": 8.553, "c": 20.529}, "sites": [["Zn", "6a", 0, 0, -0.0002], ["Fe", "6a", 0, 0, 0.1417], ["Ti", "6a", 0, 0, 0.3533], ["P", "18b", 0.0386, 0.3708, 0.4131], ["O", "18b", 0.0029, 0.1912, 0.8076], ["O", "18b", 0.0179, 0.1811, 0.4222], ["O", "18b", 0.1437, 0.4635, 0.3527], ["O", "18b", 0.1664, 0.4828, 0.7396]], "relaxed_in": "r²SCAN+U (U = 2.5 eV on Fe and 1.4 eV on Ti)", "starting_structure": "a calculated one from the Materials Project"}, "ground_state": {"method": "r²SCAN+U", "program": "dft", "energy_above_hull_meV_per_atom": 9, "magnetic_order": "antiferromagnetic"}, "notes_on_the_results": {"notes": ["The zone's boundary is listed only where a wave doubles the cell. The softest mode there has 52% of its kinetic energy on O, 19% on Zn and 14% on P. O moves furthest.", "The forces are those of its calculated antiferromagnetic order at 0 K."]}, "run_times": {"this_property": ["r²SCAN+U single point, 163 runs (spin-polarised): from 18 s (36 atoms, 4×4×4 k-mesh) to 4.7 min (72 atoms, 32 k-points) on 16 vCPUs, summing to 5.8 h.", "PBEsol+U single point (36 atoms, 3×3×3 k-mesh, spin-polarised): 34 s on 4 vCPUs (AMD EPYC).", "PBEsol+U single point (36 atoms, 108 k-points, spin-polarised): 34 s on 16 vCPUs (AMD EPYC).", "PBEsol+U relaxation (36 atoms, 3×3×3 k-mesh, spin-polarised, 6 steps): 19 s on 16 vCPUs (AMD EPYC).", "PBEsol+U single point with band energies, 2 runs (36 atoms, 108 k-points, spin-polarised): 32 s (bands at 3 k-points) and 54 s (bands at 43 k-points) on 16 vCPUs (AMD EPYC).", "PBEsol+U DFPT permittivity and Born charges with their ground state (36 atoms, 50 k-points, further k-points of its own for the field's response, spin-polarised): 44 s on 16 vCPUs (AMD EPYC).", "phonopy, phonon spectrum and thermal properties from given force constants (36 atoms): 6 s on 4 vCPUs (AMD EPYC).", "phonopy, phonon density of states from given force constants (36 atoms): 3 s on 4 vCPUs (AMD EPYC).", "phonopy, phonon dispersion from given force constants (36 atoms): 2 s on 4 vCPUs (AMD EPYC).", "Together these used 93 vCPU-hours."]}}